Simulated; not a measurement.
{"formula": "CrSnO2", "space_group": "R-3m", "property": "band gap", "method": {"name": "HSE06, without phonons or spin–orbit coupling", "program": "dft", "known_error": "In our tests HSE06 left no gap in two magnets that are measured to have one of about 1 eV or more."}, "notes": ["The calculation keeps the crystal's symmetry, so it could miss a gap that needs orbitals or charges to order, or atoms to pair.", "The remaining notes are on the crystal's structure and ground state.", "r²SCAN+U can choose the wrong magnetic order, or give one to a crystal that really has none."], "caution": "The crystal's structure or ground state is in some doubt; see the notes after the results.", "structure": {"cell": {"a": 3.062, "c": 19.649}, "sites": [["Cr", "3a", 0, 0, 0], ["Sn", "3b", 0, 0, 0.5], ["O", "6c", 0, 0, 0.3833]], "relaxed_in": "r²SCAN+U (U = 1 eV on Cr)", "starting_structure": "a calculated one from the Alexandria database"}, "values": {"band_gap_eV": 0.0, "sizes_of_the_largest_moments_within_atomic_spheres_μB": {"Cr": 2.52}}, "ground_state": {"method": "r²SCAN+U", "program": "dft", "energy_above_hull_meV_per_atom": 95, "band_gap_eV": 0.0, "band_gap_with_spin_orbit_eV": 0.0, "magnetic_order": "ferromagnetic", "kind_of_order_is_decided_in_this_method": false}, "notes_on_the_results": {"notes": ["Neither spin has a gap at the Fermi level in HSE06.", "The remaining notes are on the crystal's structure and ground state.", "The magnetic order is undecided, since the lowest states are too close to rank with confidence.", "The crystal comes out as a metal with its U, which suits insulators: a U favours moments, and an order of charges or orbitals that would open a gap can be missed."]}, "run_times": {"this_property": ["HSE06 single point with band energies, 2 runs (4 atoms, 432 k-points, bands at 8 k-points, spin-polarised): 27 to 28 s each on 16 vCPUs (AMD EPYC).", "PBEsol+U single point, 6 runs (4 atoms, 50 k-points, spin-polarised): 6 to 7 s each on 4 vCPUs (AMD EPYC), summing to 37 s.", "PBEsol+U search for the lowest filling of the orbitals (4 atoms, 50 k-points, spin-polarised, light settings): 3 s on 4 vCPUs (AMD EPYC).", "Together these used 17 vCPU-minutes."]}}